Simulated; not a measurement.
{"formula": "NaSr3RuO6", "space_group": "R-3c", "property": "lattice thermal conductivity", "of": {"temperature_K": 600}, "method": {"name": "the phonons' Boltzmann equation with three-phonon, four-phonon and isotope scattering but none by spins, and wave-like tunnelling between branches, on forces from r²SCAN", "program": "The DFT code, phono3py 4.13 and FourPhonon 1.3, with our own scripts for the force constants", "known_error": "In our test of r²SCAN near 300 K on 44 crystals that are bonded in three dimensions, it lay typically 13% above single crystals' measured values and 50% above polycrystals', and one in ten was off by a factor of 2. None of those was a metal or a magnet, or held hydrogen."}, "notes": ["The conductivity is a mean over directions, for the perfect lattice as it is at 0 K, whether or not that survives to this temperature.", "The force constants were fitted to the forces in 64 randomly displaced supercells, with Born charges found by perturbation theory with PBEsol+U, on the crystal as relaxed in that, with a U of 3.5 eV on Ru.", "The forces are those of the antiferromagnetic state that was calculated, at 0 K. Heat that the spins carry is left out, and so is their scattering of phonons. That scattering would lower the lattice's part, above all where the spins are disordered. In our test at 300 K, MnF₂, MnO and MnTe, and NiO and Fe₂O₃ with a U, came out at 0.7 to 1.4 times their measured conductivities, but Cr₂O₃ at 3.4 times.", "The strongest bonds set the cubic forces' share, which says little of a loosely held atom.", "The carriers' medians are weighted by the heat that each mode carries, and that of the free path needn't be the product of the other two. These medians follow whichever modes still carry the heat, so more scattering can raise them.", "Branches are counted from the lowest at each wavevector.", "The phonons' mesh has 375 wavevectors, and a listed mode's share of the heat is that of all its equivalent wavevectors together. The modes nearest Γ also stand for the longer waves that the mesh misses, so their shares, and those of the lowest frequencies, depend on the mesh.", "Tunnelling between branches is in the conductivity, and is left out of the shares of the heat and of the medians.", "The heat capacity and the diffusivity too are the vibrations' alone.", "Wavevectors q are in the reciprocal axes of the conventional cell.", "The remaining notes are on the crystal's structure and ground state.", "r²SCAN can choose the wrong magnetic order, or give one to a crystal that really has none."], "caution": "The crystal's structure or ground state is in some doubt; see the notes after the results.", "structure": {"cell": {"a": 9.632, "c": 11.511}, "sites": [["Na", "6a", 0, 0, 0.25], ["Sr", "18e", 0.3581, 0, 0.25], ["Ru", "6b", 0, 0, 0], ["O", "36f", 0.0229, 0.1774, 0.4005]], "relaxed_in": "r²SCAN", "starting_structure": "a measured one from the Crystallography Open Database"}, "values": {"conductivity_W_per_m_K": 2.6, "conductivity_by_axis_W_per_m_K": {"a": 2.5, "b": 2.5, "c": 2.7}, "isotopically_pure_conductivity_W_per_m_K": 2.6, "conductivity_in_100_nm_grains_W_per_m_K": 2.2, "conductivity_by_axis_within_one_100_nm_grain_W_per_m_K": {"a": 2.1, "b": 2.1, "c": 2.2}, "frequency_below_which_heat_is_carried_in_100_nm_grains_cm-1": {"50%": 75, "90%": 204}, "percent_of_heat_by_the_lowest_three_branches_in_100_nm_grains": 68, "lattice_thermal_diffusivity_mm2_per_s": 0.91, "isochoric_heat_capacity_MJ_per_m3_K": 2.81, "heat_carriers": {"median_free_path_nm": 15, "median_speed_km_per_s": 3.1, "median_lifetime_ps": 3.9, "percent_of_heat_capacity_that_carries_half_the_heat": 0.74}, "frequency_below_which_heat_is_carried_cm-1": {"50%": 64, "90%": 173}, "percent_of_heat_by_frequency_cm-1": {"0 to 50": 35, "50 to 100": 41, "100 to 150": 10, "150 to 200": 6, "200 to 250": 2, "250 to 300": 1, "300 to 350": 1, "over 350": 5}, "percent_of_heat_by_branch": {"1": 22, "2": 25, "3": 28, "4": 2, "5": 1, "6": 1, "7 to 66": 22}, "modes_that_carry_the_most_heat": [{"branch": 3, "at": "q = (1/5, 0, 0)", "equivalent_wavevectors": 6, "frequency_cm-1": 47, "speed_km_per_s": 5.8, "lifetime_ps": 9.2, "percent_of_heat": 6.2}, {"branch": 3, "at": "q = (0, 0, 1/5)", "equivalent_wavevectors": 2, "frequency_cm-1": 35, "speed_km_per_s": 5.8, "lifetime_ps": 26, "percent_of_heat": 4.3}, {"branch": 1, "at": "q = (1/5, 0, 0)", "equivalent_wavevectors": 6, "frequency_cm-1": 26, "speed_km_per_s": 3.2, "lifetime_ps": 16, "percent_of_heat": 3.4}, {"branch": 3, "at": "q = (1/5, 0, 1/5)", "equivalent_wavevectors": 6, "frequency_cm-1": 57, "speed_km_per_s": 5.5, "lifetime_ps": 6.9, "percent_of_heat": 3.4}, {"branch": 3, "at": "q = (0, 1/5, 1/5)", "equivalent_wavevectors": 6, "frequency_cm-1": 58, "speed_km_per_s": 5.6, "lifetime_ps": 6.0, "percent_of_heat": 3.0}, {"branch": 2, "at": "q = (0, 1/5, 1/5)", "equivalent_wavevectors": 6, "frequency_cm-1": 34, "speed_km_per_s": 3.4, "lifetime_ps": 16, "percent_of_heat": 3.0}, {"branch": 2, "at": "q = (1/5, 0, 1/5)", "equivalent_wavevectors": 6, "frequency_cm-1": 34, "speed_km_per_s": 3.4, "lifetime_ps": 15, "percent_of_heat": 2.9}, {"branch": 2, "at": "q = (1/5, 0, 0)", "equivalent_wavevectors": 6, "frequency_cm-1": 27, "speed_km_per_s": 3.3, "lifetime_ps": 11, "percent_of_heat": 2.5}], "heat_capacity_weighted_anharmonic_linewidth_percent_of_frequency": 4.0, "cubic_forces_at_classical_thermal_displacements_percent_of_harmonic": 23, "four_phonon_percent_of_heat_carrying_phonons_scattering": 10, "tunnelling_percent_of_conductivity": 18}, "ground_state": {"method": "r²SCAN", "program": "dft", "energy_above_hull_meV_per_atom": 0, "magnetic_order": "antiferromagnetic"}, "notes_on_the_results": {"notes": ["The conductivity would be 9% higher without four-phonon scattering, and unchanged in the relaxation-time approximation.", "Our own correction for the longest sound waves, which phono3py's mesh samples poorly, gives 12% of the conductivity.", "The grains' walls are taken to scatter every phonon. The conductivity in grains includes 0.46 W/(m K) of tunnelling, which was calculated again with the walls' scattering added to the modes' widths. The values by axis within one grain include tunnelling.", "Tunnelling isn't calculated again for the mean values without four-phonon scattering and with one isotope of each element, but is held at 0.46 W/(m K).", "By the fitted force constants, the lowest optical mode at Γ is 109 cm⁻¹, moving the atoms mostly perpendicular to c, with 93% of its kinetic energy on Sr; and the lowest mode of the waves that double the cell, at q = (1/2, 0, 1/2), is 77 cm⁻¹, moving the atoms mostly perpendicular to c, with 65% of its kinetic energy on Sr, 15% on Ru and 15% on O. A mode can be low because its atoms are heavy, so these shares needn't show which atom is held most loosely.", "A separate calculation of its harmonic spectrum, by frozen waves, found no imaginary mode at its own wavevectors.", "The remaining notes are on the crystal's structure and ground state.", "Without a U, the gap in r²SCAN of a compound with moments on an open d shell can be several times too narrow.", "The ground state leaves out spin–orbit coupling, which is strong on Ru, and can change or remove the moments, and with them the order and any gap."]}, "run_times": {"this_property": ["Drawing of randomly displaced supercells: 4 s on 4 vCPUs (Intel Xeon).", "r²SCAN single point, 68 runs (spin-polarised): from 20 s (88 atoms, 4 k-points) to 86 s (110 atoms, 9 k-points) on 16 vCPUs (AMD EPYC), summing to 46 min.", "PBEsol+U single point (22 atoms, 32 k-points, spin-polarised): 11 s on 4 vCPUs (AMD EPYC).", "PBEsol+U single point (22 atoms, 128 k-points, spin-polarised): 14 s on 16 vCPUs (AMD EPYC).", "PBEsol+U relaxation (22 atoms, 32 k-points, spin-polarised, 6 steps): 11 s on 16 vCPUs (AMD EPYC).", "PBEsol+U single point with band energies, 2 runs (22 atoms, 128 k-points, spin-polarised): 17 s (bands at 56 k-points) and 17 s (bands at 36 k-points) on 16 vCPUs (AMD EPYC).", "PBEsol+U DFPT permittivity and Born charges with their ground state (22 atoms, 54 k-points, further k-points of its own for the field's response, spin-polarised): 52 s on 16 vCPUs (AMD EPYC).", "phono3py and FourPhonon, phonon Boltzmann transport with three-phonon scattering and randomly sampled four-phonon processes, after a fit of force constants to given forces (22 atoms, 375 three-phonon q-points): 4.5 min on 16 vCPUs (AMD EPYC).", "Together these used 14 vCPU-hours."]}}